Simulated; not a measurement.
{"formula": "La2AgAu6", "space_group": "P-3m1", "property": "Mössbauer parameters", "of": {"nucleus": "197Au"}, "method": {"name": "r²SCAN", "program": "dft", "known_error": "Those of linear gold(I) were 11 to 38% too small, and those of square-planar gold(III) up to 1.9 mm/s off, most of all where the measured one is near zero."}, "notes": ["Spin–orbit coupling is left out, which can move the gradients at and beside Au. In our tests it moved some heavy elements' by next to nothing, and Bi's in Bi₂Se₃ by over half.", "The line was fitted to shifts from −1.47 to +2.45 mm/s, so one outside that range may be further off."], "values": {"sites": {"Au": {"isomer_shift_mm_per_s": null, "quadrupole_splitting_mm_per_s": -1.34, "Vzz_1e21_V_per_m2": -12.6, "asymmetry": 0.01, "Vzz_axis": "at 33° to its shortest bond (to Ag)"}}}, "structure": {"cell": {"a": 6.436, "c": 5.587}, "sites": [["La", "2d", "1/3", "2/3", 0.1734], ["Ag", "1a", 0, 0, 0], ["Au", "6i", 0.1841, 0.8159, 0.6789]], "relaxed_in": "r²SCAN", "starting_structure": "a calculated one from the Alexandria database"}, "ground_state": {"method": "r²SCAN", "program": "dft", "energy_above_hull_meV_per_atom": 88, "magnetic_order": "none"}, "notes_on_the_results": {"notes": ["The parameters are for atoms at rest. Velocities are for the γ ray of 77.3 keV. The splitting has the sign of eQVzz, for the ground level's tabulated quadrupole moment Q of +547 mb (Stone, IAEA, INDC(NDS)-0833, 2021).", "At Au the isomer shift comes out as +4.36 mm/s.", "By Löwdin's projections in the DFT code, Au's d orbitals hold 9.70 electrons, and dxy + dx²−y² − (dxz + dyz)/2 − dz² is −0.03, with z along the axis of Vzz. These counts move charge from anions to cations, so they compare only between sites with like neighbours, and to about 0.03 electron. A positive imbalance makes Vzz more positive, but uneven p orbitals, which aren't counted, often outweigh it.", "The isomer shift is against a source in Pt, from the density at the nucleus by a straight line that is fitted to the measured shifts of 12 sites. It misses those by nearly a fifth of their range, so the shift isn't given as a value."]}, "run_times": {"this_property": ["r²SCAN single point with electric field gradients (9 atoms, 2,535 k-points): 2.1 min on 4 vCPUs (Intel Xeon).", "r²SCAN single point with electric field gradients on a coarser k-mesh as a check (9 atoms, 1,125 k-points): 41 s on 4 vCPUs (Intel Xeon).", "r²SCAN single point (9 atoms, 576 k-points): 48 s on 4 vCPUs (Intel Xeon).", "Together these used 14 vCPU-minutes."]}}